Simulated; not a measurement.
{"formula": "Ti3AgC", "space_group": "Pm-3m", "property": "optical response and colour of a metal", "method": {"name": "r²SCAN", "program": "dft", "known_error": "In our tests on 21 metals, its reflectance near 633 nm missed the measured one by 4 percentage points in the median, but by 19 to 28 in copper, TiN and AuAl₂, and in an earlier test by 38 in VN."}, "notes": ["The spectrum is that of independent particles, without local fields or spin–orbit coupling. The free electrons' damping isn't calculated, but taken as 0.1 eV. The transitions between bands are smeared by 0.1 eV, and their lifetimes, which would smooth peaks and dips, are left out.", "A reflectance is a flat surface's at normal incidence, and the colour is that of its mirror reflection in daylight. They and ε are means over polarisations. The film is free-standing and has that mean ε, and the sunlight is AM1.5G. The sphere is far smaller than the wavelength, and a value for a range is a mean over photon energy. The dip is the lowest clear local minimum from 390 to 750 nm, and its place is only rough.", "r²SCAN puts the filled d bands of Ag too high, so any transitions from them begin too low, in a true metal by some tenths of an eV.", "The lowest plasmon is taken as the first energy at which ε₁ rises through zero with an ε₂ under 2, or under 5 if that zero is sharp. The strongest peak of energy loss can lie far higher. Over 8 eV ε₁ often grazes zero, so the plasmon can be many eV wide, and another zero could have counted. Its energy hasn't been tested against measurement."], "values": {"unscreened_plasma_energy_of_free_electrons_eV": 2.77, "lowest_plasmon_eV": 14.34, "interband_onset_eV": null, "reflectance_percent": {"450 nm": 55, "550 nm": 55, "633 nm": 55, "650 nm": 53}, "permittivity_at_633_nm": {"ε1": 11, "ε2": 28}, "dip_in_reflectance": {"wavelength_nm": 470, "reflectance_percent": 48}, "interband_ε2": {"0.5 eV": 9.4, "0.75 eV": 20, "1 eV": 26, "1.25 eV": 20, "1.5 eV": 20, "2 eV": 29, "3 eV": 10, "5 eV": 7.4}, "colour_CIELAB": {"L*": 80, "a*": 0, "b*": 2, "C*": 2}, "sunlight_absorbed_by_an_opaque_piece_percent": 48, "daylight_through_a_10_nm_film_percent": 18, "absorption_of_a_small_sphere_in_water_um2_per_um3": {"400 to 700 nm": 14, "700 to 1350 nm": 4.0}, "mean_interband_ε2_from_800_to_2500_nm": 20}, "structure": {"cell": {"a": 4.186}, "sites": [["Ti", "3c", 0, 0.5, 0.5], ["Ag", "1a", 0, 0, 0], ["C", "1b", 0.5, 0.5, 0.5]], "relaxed_in": "r²SCAN", "starting_structure": "a calculated one from the Alexandria database"}, "ground_state": {"method": "r²SCAN", "program": "dft", "energy_above_hull_meV_per_atom": 35, "magnetic_order": "none"}, "notes_on_the_results": {"notes": ["The mean ε₁ first rises through zero at 0.49 eV, but with an ε₂ of 16 that is too damped to count as a plasmon. The lowest zero that is sharp, or has little loss, is the plasmon at 14.34 eV.", "Up to 8 eV, the mean ε₂ of the transitions between bands has local peaks of 27 at 1.0 eV, 29 at 2.0 eV, 12 at 4.0 eV and 12 at 6.0 eV. It is already over 1 at 0.3 eV, the lowest energy that is looked at, so no onset is given. A clear window, in which it stays under 1 just above the plasmon, is looked for only where the plasmon lies under 5 eV.", "Between 0.5 and 5 eV, a small sphere of it in water absorbs with its most prominent peak at 4.72 eV, where its cross-section for each volume is 54 μm² per μm³ and ε is 0.33 + 7.3i. The sphere's plasmon needs ε₁ near −3.5 and a small ε₂."]}, "run_times": {"this_property": ["r²SCAN single point with independent-particle optics (5 atoms, 864 k-points, 70 bands, k·p interpolation between the k-points): 24 s on 4 vCPUs (AMD EPYC)."]}}